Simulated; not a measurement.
{"formula": "SrGeN2", "space_group": "I-42d", "property": "elastic stiffness", "method": {"name": "r²SCAN, from the stresses under strains of about 1% with the atoms relaxed, at 0 K", "program": "dft", "known_error": "In our tests of r²SCAN on semiconductors and insulators without moments, the bulk modulus was typically 6% from the measured one (167 crystals), and the shear modulus 4%, mostly too high (57)."}, "notes": ["The constants are the independent ones, in Voigt's notation, with x along a and y in the plane of a and b.", "The first three moduli are a polycrystal's, as Hill's means of Reuss's and Voigt's bounds, and they give the sound speeds and the Debye temperature. The hydrostatic bulk modulus is a single crystal's, in the limit of zero pressure. The minimum conductivity is Cahill's estimate of what vibrations alone would carry in the same solid fully disordered, at high temperature, and isn't the crystal's.", "An elastically stable crystal can still have unstable vibrations.", "The remaining notes are on the crystal's structure and ground state.", "The gap in r²SCAN is typically 20 to 30% too narrow, by our tests."], "structure": {"cell": {"a": 5.646, "c": 7.19}, "sites": [["Sr", "4a", 0, 0, 0], ["Ge", "4b", 0, 0, 0.5], ["N", "8d", 0.3499, 0.25, 0.125]], "relaxed_in": "r²SCAN", "starting_structure": "a calculated one from the Open Quantum Materials Database"}, "values": {"bulk_modulus_GPa": 121, "shear_modulus_GPa": 62.0, "young_modulus_GPa": 159, "poisson_ratio": 0.28, "elastically_stable": true, "elastic_constants_GPa": {"C11": 277, "C12": 73.8, "C13": 86.9, "C33": 121, "C44": 78.8, "C66": 39.3}, "density_g_per_cm3": 5.45, "hydrostatic_bulk_modulus_GPa": 112, "bulk_modulus_bounds_GPa": [112, 130], "shear_modulus_bounds_GPa": [56.1, 67.9], "universal_anisotropy_index": 1.2, "bulk_over_shear_modulus": 1.95, "young_moduli_along_x_y_z_GPa": [214, 214, 78.0], "linear_compressibilities_along_x_y_z_per_TPa": [1.25, 1.25, 6.48], "longitudinal_sound_speed_km_per_s": 6.11, "transverse_sound_speed_km_per_s": 3.37, "mean_sound_speed_km_per_s": 3.76, "debye_temperature_K": 460, "minimum_lattice_thermal_conductivity_W_per_m_K": 1.2}, "ground_state": {"method": "r²SCAN", "program": "dft", "energy_above_hull_meV_per_atom": 23, "magnetic_order": "none"}, "notes_on_the_results": {"notes": ["The remaining notes are on the crystal's structure and ground state.", "The crystal lies 23 meV per atom above another structure of this formula, one from Alexandria in space group C2/c."]}, "run_times": {"this_property": ["r²SCAN relaxation in a fixed cell for the elastic constants, 2 runs (8 atoms, 192 k-points, 4 steps): 11 to 13 s each on 16 vCPUs (AMD EPYC).", "r²SCAN relaxation in a fixed cell for the elastic constants, 3 runs (8 atoms, 192 k-points): from 7 s (1 step) to 24 s (4 steps) on 4 vCPUs (Intel Xeon), summing to 55 s.", "Together these used 10 vCPU-minutes."]}}